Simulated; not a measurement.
{"formula": "C16H15BrN2OS2", "space_group": "P-1", "property": "refractive index and optical absorption", "method": {"name": "r²SCAN+rVV10 by independent particles, moved to HSE06's gap, without excitons, local fields, phonons or spin–orbit coupling", "program": "dft", "known_error": "In our tests on three crystals of molecules or rare-gas atoms the refractive index was 6 to 9% too high, partly because their relaxed cells are denser than the measured ones."}, "notes": ["Local fields, which are strong in a molecule or a molecular ion, would lower the index most along its bonds, and can halve the birefringence, though they hardly changed a carbonate's.", "The onsets rest on HSE06's gap, which is too narrow in such crystals, and leave out excitons, which lower a real edge and so take back much of that error, or reverse it. In our two tests, that gap lay 0.3 and 0.4 eV above the measured edge of absorption.", "Coordinates of k are in the reciprocal axes of the conventional cell.", "The remaining notes are on the crystal's structure and ground state.", "In a crystal of molecules, the gap in r²SCAN+rVV10 was typically 35 to 45% narrower than by G₀W₀ in our tests."], "values": {"refractive_index_at_long_wavelengths": 1.94, "electronic_permittivity": 3.76, "refractive_index_at_589_nm": 2.06, "refractive_index_at_589_nm_by_polarisation": {"at 29° from c": 1.68, "at 41° from b": 2.1, "at 37° from a": 2.34}, "birefringence_at_long_wavelengths": 0.471, "birefringence_at_589_nm": 0.665, "abbe_number": 7.7, "onset_of_direct_absorption_at_1_per_μm_eV": 2.99, "onset_above_band_gap_eV": 0.13, "onset_of_direct_absorption_at_10_per_μm_eV": 3.15, "direct_absorption_at_589_nm_per_μm": 0, "efficiency_of_an_ideal_solar_cell_0.5_μm_thick_by_direct_absorption_percent": 4.5}, "structure": {"cell": {"a": 6.129, "b": 11.605, "c": 11.835, "alpha": 109.92, "beta": 93.42, "gamma": 98.73}, "sites": [["C", "2i", 0.0123, 0.0733, 0.2116], ["C", "2i", -0.0064, 0.7095, 0.6858], ["C", "2i", 0.1081, 0.1985, 0.2397], ["C", "2i", 0.098, 0.581, 0.229], ["C", "2i", 0.1178, 0.3952, 0.045], ["C", "2i", 0.1263, 0.8335, 0.3519], ["C", "2i", 0.1789, 0.9578, 0.7397], ["C", "2i", 0.1874, 0.7411, 0.6404], ["C", "2i", 0.2185, 0.4818, 0.1567], ["C", "2i", 0.2294, 0.3054, 0.9754], ["C", "2i", 0.2693, 0.0034, 0.072], ["C", "2i", 0.2837, 0.8661, 0.6653], ["C", "2i", 0.4316, 0.4746, 0.1995], ["C", "2i", 0.4424, 0.2998, 0.0179], ["C", "2i", 0.4583, 0.6167, 0.8691], ["C", "2i", 0.4873, 0.902, 0.6191], ["H", "2i", 0.0491, 0.6013, 0.9881], ["H", "2i", 0.0623, 0.4238, 0.8191], ["H", "2i", 0.0801, 0.3875, 0.3367], ["H", "2i", 0.0707, 0.5759, 0.3177], ["H", "2i", 0.1489, 0.2402, 0.8883], ["H", "2i", 0.1652, 0.0222, 0.4508], ["H", "2i", 0.2581, 0.226, 0.2042], ["H", "2i", 0.2277, 0.0642, 0.0241], ["H", "2i", 0.2503, 0.055, 0.7598], ["H", "2i", 0.2868, 0.9139, 0.0067], ["H", "2i", 0.2941, 0.6225, 0.8342], ["H", "2i", 0.4244, 0.0465, 0.1323], ["H", "2i", 0.4391, 0.1709, 0.4429], ["H", "2i", 0.4691, 0.769, 0.0373], ["H", "2i", 0.5128, 0.5414, 0.286], ["O", "2i", 0.0928, 0.9761, 0.1373], ["N", "2i", 0.2313, 0.9534, 0.3893], ["N", "2i", 0.4225, 0.982, 0.3463], ["S", "2i", 0.1175, 0.2065, 0.6041], ["S", "2i", 0.2728, 0.7311, 0.2547], ["Br", "2i", 0.3206, 0.6086, 0.5435]], "relaxed_in": "r²SCAN+rVV10", "starting_structure": "a measured one from the Crystallography Open Database"}, "ground_state": {"method": "r²SCAN+rVV10", "program": "dft", "energy_above_hull_meV_per_atom": 266, "magnetic_order": "none"}, "notes_on_the_results": {"notes": ["Every transition is moved up by 0.68 eV, which makes the least direct gap 2.96 eV, as in HSE06. The band gap in HSE06 is 2.86 eV, and without phonons nothing is absorbed between the two.", "The transition across r²SCAN+rVV10's least direct gap, at the zone-boundary point k = (0.5, −0.5, 0.5), is forbidden or nearly so: its Kane energy 2|p|²/m is under 0.01 eV. The first transition at that point whose mean Kane energy is 1 eV or more lies 0.20 eV higher.", "Some polarisation reaches 1 per μm at 2.97 eV, and at 3.84 eV all of them do, a spread of 0.87 eV. The first polarisation lies at 42° from a and the last at 26° from c, 79° apart.", "Up to 10 eV, the mean ε₂, smoothed by 0.1 eV, has peaks of 5.7 at 3.5 eV, 4.8 at 5.9 eV and 2.1 at 8.7 eV.", "Sunlight (AM1.5G) offers 2.7 mA/cm² above the band gap of 2.86 eV, of which a film 500 nm thick on a mirror, with no reflection at its front, absorbs 1.9 by direct transitions. With only the radiative loss of a perfect absorber with that gap, a film's efficiency would be 4.5%.", "The remaining notes are on the crystal's structure and ground state.", "Its volume ends 6% smaller than in the measured structure from which it began. The calculation leaves out thermal and zero-point expansion."]}, "run_times": {"this_property": ["HSE06 single point with band energies (74 atoms, 12 k-points, bands at 5 k-points): 69 s on 32 vCPUs (AMD EPYC).", "r²SCAN+rVV10 single point with independent-particle optics (74 atoms, 30 k-points, 298 bands, k·p interpolation between the k-points): 1.8 min on 16 vCPUs (Intel Xeon).", "r²SCAN+rVV10 single point with independent-particle optics (74 atoms, 30 k-points, 1 k-point for the optics, 97 empty bands): 59 s on 16 vCPUs (Intel Xeon).", "Together these used 81 vCPU-minutes."]}}